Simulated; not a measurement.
{"formula": "TiTaMo", "space_group": "Cm", "property": "plasma frequency and Fermi velocity", "method": {"name": "r²SCAN", "program": "The DFT code and BoltzTraP2 26.3.1", "known_error": "In our tests on 28 metals, its plasma frequencies missed the measured ones by 13% in the median and were mostly too high, most of all in the magnets Fe and FeSn, at 1.7 and 2.6 times the measured."}, "notes": ["BoltzTraP2 interpolated the bands from 1513 irreducible k-points. The sums over the Fermi surface are at 300 K, without spin–orbit coupling. The plasma frequency is Drude's, unscreened. All electrons are taken to have one mean free path λ, which isn't calculated. Correlations that make electrons heavier are left out."], "caution": "The crystal's structure or ground state is in some doubt; see the notes after the results.", "values": {"plasma_frequency_eV": 4.05, "rms_fermi_velocity_1e5_m_per_s": 3.02, "resistivity_times_mean_free_path_1e-16_ohm_m2": 10.0, "lowest_plasma_frequency_eV": 3.79, "highest_plasma_frequency_eV": 4.42, "resistivity_times_mean_free_path_along_best_axis_1e-16_ohm_m2": 8.93, "resistivity_times_mean_free_path_along_worst_axis_1e-16_ohm_m2": 10.8}, "structure": {"cell": {"a": 9.725, "b": 4.473, "c": 5.64, "beta": 125.13}, "sites": [["Ti", "2a", 0, 0, 0], ["Ti", "2a", 0.3438, 0, 0.1618], ["Ta", "2a", 0.0365, 0, 0.5297], ["Ta", "2a", 0.6929, 0, 0.3661], ["Mo", "2a", 0.3578, 0, 0.6813], ["Mo", "2a", 0.6772, 0, 0.8489]], "relaxed_in": "r²SCAN", "starting_structure": "a calculated one from the Alexandria database"}, "ground_state": {"method": "r²SCAN", "program": "dft", "energy_above_hull_meV_per_atom": 34, "magnetic_order": "none"}, "notes_on_the_results": {"notes": ["The plasma frequency is 4.42 eV at 6° from [10−1], 3.89 at 26° from the normal to the ab plane and 3.79 along b, with a root mean square of 4.05. On their own k-mesh, these sums have 1.15 states per eV and atom at the Fermi level.", "The resistivity times λ is 8.93 × 10⁻¹⁶ Ω m² at 4° from [10−1], 10.6 along b and 10.8 at 23° from the normal to the ab plane, with a harmonic mean of 10.0.", "The remaining notes are on the crystal's structure and ground state.", "Another structure of this formula, one from OQMD in space group C2/m, lies 27 meV per atom below the crystal."]}, "run_times": {"this_property": ["r²SCAN single point with band energies (6 atoms, 480 k-points, bands at 216 k-points): 40 s on 4 vCPUs (Intel Xeon).", "r²SCAN single point with band energies, 4 runs (6 atoms, 480 k-points): from 17 s (bands at 544 k-points) to 30 s (bands at 1,513 k-points) on 16 vCPUs (Intel Xeon), summing to 84 s.", "BoltzTraP2, band interpolation and Boltzmann transport, 3 runs (6 atoms, 5 bands): from 4 s (216 irreducible k-points) to 10 s (1,513 irreducible k-points) on 4 vCPUs (Intel Xeon), summing to 19 s.", "Together these used 26 vCPU-minutes."]}}